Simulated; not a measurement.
{"formula": "Zr3ZnN", "space_group": "Cmcm", "property": "vacancy", "of": {"defect": "Zn vacancy", "charge": 0}, "method": {"name": "r²SCAN supercell, relaxed in a fixed cell", "program": "dft", "known_error": "In 25 pure metals the vacancy's energy was 0.3 eV from the measured one on average and up to 1.1 eV off; no alloy or metallic compound was checked, and of magnetic compounds only two oxides, whose O vacancies were 0.3 and 0.9 eV too high."}, "notes": ["It is in a supercell of 60 atoms that repeats every 10.1 Å.", "In the compound the chemical potential of Zn is at most its element's, and wherever it is lower, the vacancy costs less by as much."], "structure": {"cell": {"a": 3.352, "b": 11.491, "c": 8.885}, "sites": [["Zr", "4c", 0, 0.0499, 0.25], ["Zr", "8f", 0, 0.374, 0.0489], ["Zn", "4c", 0, 0.7442, 0.25], ["N", "4a", 0, 0, 0]], "relaxed_in": "r²SCAN", "starting_structure": "a calculated one from the Materials Project"}, "values": {"formation_energy_with_its_atom_put_in_its_element_eV": 2.06, "the_same_with_no_atom_moved_eV": 2.2, "element_as": "hcp Zn (space group P6_3/mmc)", "change_of_net_moment_muB": 0.0}, "ground_state": {"method": "r²SCAN", "program": "dft", "energy_above_hull_meV_per_atom": 0, "magnetic_order": "none"}, "notes_on_the_results": {"notes": ["Relaxing moves the nearest atoms: 8 Zr by between 0.10 Å inwards and 0.07 Å outwards.", "A learned potential (PET-OMat) gave DFT its first guess, and found no other low minimum by pushing the atoms around this vacancy."]}, "run_times": {"this_property": ["The learned potential PET-OMat, relaxations of a supercell with a vacancy (59 atoms, 1 defect position): 20 s on 16 vCPUs (Intel Xeon).", "r²SCAN relaxation in a fixed cell, 2 runs (16 k-points): 55 s (59 atoms, 6 steps) and 96 s (60 atoms, 4 steps) on 16 vCPUs (Intel Xeon).", "r²SCAN single point, 3 runs (59 atoms): from 45 s to 2.0 min (both of those: 16 k-points, spin-polarised) on 16 vCPUs, summing to 4.2 min.", "r²SCAN single point, 3 runs: from 4 s (10 atoms, 96 k-points) to 96 s (59 atoms, 16 k-points) on 4 vCPUs, summing to 2.0 min.", "Together these used 2.0 vCPU-hours.", "Its runs, timed or not, include those on the perfect crystal, but not any shared ones behind its element's energy."]}}